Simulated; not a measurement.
{"formula": "Ba2LuSbO6", "space_group": "Fm-3m", "property": "relaxed structure and formation energy", "method": {"name": "r²SCAN", "program": "dft", "known_error": "On oxides and halides in our tests, it missed measured formation enthalpies by 0.07 eV per atom and volumes by 1% on average. Its competing phases and elements may have used one too. Put on one zero, their energies agreed within 0.13 meV per atom in nine of ten, but about one magnetic run in fifty ended in another state."}, "notes": ["A learned potential took the relaxation's first steps, and DFT finished it. No distortion of lower symmetry was looked for, except any that an order of spins or orbitals brings, so the crystal may be unstable against one.", "The values with spin–orbit coupling rest on a further run, with no atom moved. All the others leave it out.", "The hull is built from a list of measured and predicted phases of these elements, in the same method. Most of those were relaxed by a learned potential and then loosely by DFT, which in a few left the potential's cell as it was.", "The formation energy is relative to bcc Ba, hcp Lu (ferromagnetic in r²SCAN, unlike the real metal; the moments lower that metal by about 25 meV per Lu atom), rhombohedral Sb and O₂ molecules.", "The relaxed crystal is itself among the listed phases, one from the Materials Project.", "The gap in r²SCAN is typically 20 to 30% too narrow, by our tests."], "caution": "Some of these results are doubtful; see the notes after them.", "structure": {"cell": {"a": 8.365}, "sites": [["Ba", "8c", 0.25, 0.25, 0.25], ["Lu", "4a", 0, 0, 0], ["Sb", "4b", 0.5, 0.5, 0.5], ["O", "24e", 0.2617, 0, 0]], "relaxed_in": "r²SCAN", "before_relaxation": {"source": "a calculated one from the Materials Project", "space_group": "Fm-3m", "cell": {"a": 8.427}, "sites": [["Ba", "8c", 0.25, 0.25, 0.25], ["Lu", "4a", 0, 0, 0], ["Sb", "4b", 0.5, 0.5, 0.5], ["O", "24e", 0.2603, 0, 0]]}}, "values": {"formation_energy_eV_per_atom": -2.956, "energy_above_hull_meV_per_atom": 0, "cohesive_energy_eV_per_atom": 5.75, "band_gap_eV": 4.4, "gap_is_direct": true, "least_direct_gap_eV": 4.4, "density_g_per_cm3": 7.57, "volume_Å3_per_atom": 14.63, "magnetic_order": "none", "formation_energy_with_spin_orbit_eV_per_atom": -2.95, "band_gap_with_spin_orbit_eV": 4.34, "least_direct_gap_with_spin_orbit_eV": 4.4, "dimensions_of_bonding": 3, "is_polar": false, "nearest_neighbours_Å": {"Sb–O": 1.99, "Lu–O": 2.19, "Ba–O": 2.96}, "neighbours": {"Ba": "12 O at 2.96 Å [BaO₁₂ cuboctahedron]", "Lu": "6 O at 2.19 Å [LuO₆ octahedron]", "Sb": "6 O at 1.99 Å [SbO₆ octahedron]", "O": "1 Sb at 1.99 Å, 1 Lu at 2.19 Å and 4 Ba at 2.96 Å"}, "shortest_distances_of_other_pairs_Å": {"Ba–Lu": 3.62, "Ba–Sb": 3.62}, "lowest_mixture_of_other_formulas": [{"formula": "Ba4LuSbO8", "space_group": "Cmmm", "share_of_atoms": 0.636, "formation_energy_eV_per_atom": -2.917, "structure_is_by_analogy": true}, {"formula": "Lu3SbO7", "space_group": "C222_1", "share_of_atoms": 0.2, "formation_energy_eV_per_atom": -3.2, "structure_is_from": "the Materials Project"}, {"formula": "BaSb2O6", "space_group": "P-31m", "share_of_atoms": 0.164, "formation_energy_eV_per_atom": -2.075, "structure_is_from": "the Materials Project"}], "energy_above_that_mixture_meV_per_atom": -120}, "notes_on_the_results": {"notes": ["Through its 12 O, Ba shares faces with 6 Ba, 4 Lu and 4 Sb, and corners with 12 Ba. Through its 6 O, Lu shares faces with 8 Ba, and corners with 6 Sb. Through its 6 O, Sb shares faces with 8 Ba, and corners with 6 Lu.", "Learned potentials relaxed some other structures of this formula and put them higher, and DFT didn't calculate them, so one may still be lower.", "No moments survive from a start with parallel spins.", "The band gap is direct, at Γ."]}, "run_times": {"relaxation_and_ground_state": ["r²SCAN single point, 3 runs (10 atoms): from 5 s (4×4×4 k-mesh) to 9 s (4×4×4 k-mesh, spin-polarised) on 4 vCPUs (AMD EPYC), summing to 22 s.", "r²SCAN relaxation (10 atoms, 4×4×4 k-mesh, 5 steps): 8 s on 4 vCPUs (AMD EPYC).", "r²SCAN single point with band energies, 2 runs (10 atoms, 4×4×4 k-mesh): 6 s (bands at 6 k-points) and 7 s (bands at 32 k-points) on 4 vCPUs (AMD EPYC).", "r²SCAN+SOC single point with band energies (10 atoms, 4×4×4 k-mesh, bands at 7 k-points): 12 s on 4 vCPUs (AMD EPYC).", "Together these used 3.7 vCPU-minutes."]}}